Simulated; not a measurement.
{"material": "amorphous Zr₁O₁.₄₅N₀.₃₆ on GaN", "family": "amorphous insulators on GaN and silicon carbide", "design": {"channel": "GaN", "host": "Zr", "guest": "Zr", "share": 0.4, "nitrogen": 0.2}, "what": "one periodic stack of amorphous Zr₁O₁.₄₅N₀.₃₆ and GaN(0001), with two interfaces", "formula": "Ga120Zr38H18N136O61", "method": "Quenched from the melt with the learned potential PET-MAD, and partly relaxed in r²SCAN with the channel's inner planes held. The barriers use this stack's line-up, HSE06 edges for the channel, and dielectric-dependent PBE0 edges for the vibrating glass. The channel is two mirrored halves, whose backs are capped with hydrogen and face each other across a gap.", "check_against_measurements": {"summary": "Barriers for holes were compared with 18 photoemission values from three groups, mostly of simple oxides on GaN. A change of insulator within one group's values was 0.63 eV off, against 1.03 eV for predicting no change, but among the metal oxides alone it was hardly better than predicting no change. Barriers for electrons failed the same check (1.6 eV off, no better than no change), and oxynitrides, the interface's own dipole and the other properties are unchecked.", "properties": {"barrier for holes": {"bar": "missed, with an error in a change of 0.63 eV, where 0.5 was allowed and predicting no change gives 1.03", "least_change_taken_as_resolved": "0.65 eV"}}, "failed": {"barrier for electrons": "an error in a change of 1.63 eV, against a bar of 0.50 and 1.60 for predicting no change"}}, "known_limit": "Against 12 measured cases on GaN and SiC, ten of this method's conduction edges were within about 0.8 eV, as often high as low. MgO's was about 3 eV too low, and that of an oxide of Al and Ti 1.5 eV too high. So a change in the barrier for electrons between insulators was no better than predicting none.", "caveats": ["By our own rule, a cell is partly crystallised if its cations' strongest Bragg peak is over half a perfect crystal's. Glassy ones have 0.15 to 0.4 of it, and some lie between.", "The hybrid's gaps of these glasses can miss those of real films by about 2 eV either way. Silica's is 9.9 eV against a measured 8.9 (Afanas'ev and Stesmans, 2000), and MgO's barriers on GaN are 2.3 eV for holes and 0.1 for electrons, against a measured 1.2 and 2.8 (Supardan and colleagues, 2019)."], "against_photoemission": "This very pair wasn't compared. In the check's ZrO₂ on GaN, the insulator's conduction edge over the channel's valence edge is 0.32 eV below one group's measured value, and the barrier for holes is 0.75 eV above one group's measured value. Nitrogen moves the valence edge, and this design may miss by another amount.", "quench_ps": 13.8, "partly_crystallised": false, "strongest_bragg_peak_of_the_cations": 0.356, "barriers_ev": {"electrons": 0.407, "holes": 0.577}, "r2scan_gap_at_one_k_point_ev": 2.343, "largest_force_left_ev_angstrom": 0.621, "structure_from_learned_potential": {"lattice_angstrom": [[9.567, 5.524, 0.0], [-9.567, 5.524, 0.0], [0.0, 0.0, 44.742]], "sites_fractional": [["Ga", 0.9956, 0.5012, 0.6262], ["Ga", 0.1634, 0.831, 0.6261], ["Ga", 0.9947, 0.9947, 0.6275], ["Ga", 0.1657, 0.3363, 0.629], ["Ga", 0.3339, 0.6675, 0.6263], ["Ga", 0.3335, 0.1664, 0.6272], ["Ga", 0.4967, 0.4993, 0.6261], ["Ga", 0.6662, 0.8344, 0.6252], ["Ga", 0.4987, 0.0014, 0.6278], ["Ga", 0.6672, 0.3371, 0.6285], ["Ga", 0.8288, 0.665, 0.626], ["Ga", 0.8288, 0.1668, 0.6279], ["N", 0.165, 0.6655, 0.6124], ["N", 0.3318, 0.9999, 0.6127], ["N", 0.1636, 0.166, 0.6146], ["N", 0.3291, 0.4987, 0.6121], ["N", 0.4993, 0.8356, 0.6123], ["N", 0.4993, 0.332, 0.6127], ["N", 0.6633, 0.6661, 0.6121], ["N", 0.8329, 0.0027, 0.6126], ["N", 0.6648, 0.1678, 0.6131], ["N", 0.8317, 0.5013, 0.6119], ["N", 0.9966, 0.832, 0.6126], ["N", 0.9973, 0.3332, 0.6138], ["Ga", 0.1665, 0.6664, 0.5689], ["Ga", 0.3337, 0.0003, 0.5692], ["Ga", 0.1664, 0.1669, 0.5699], ["Ga", 0.3325, 0.4995, 0.569], ["Ga", 0.4998, 0.8339, 0.5689], ["Ga", 0.5003, 0.3328, 0.5693], ["Ga", 0.6661, 0.6663, 0.5687], ["Ga", 0.8336, 0.0009, 0.569], ["Ga", 0.6665, 0.1669, 0.5696], ["Ga", 0.8329, 0.4997, 0.5688], ["Ga", 0.9996, 0.8333, 0.569], ["Ga", 0.9998, 0.3331, 0.5696], ["N", 0.0, 0.5, 0.5547], ["N", 0.1667, 0.8333, 0.5547], ["N", 0.0, 0.0, 0.5547], ["N", 0.1667, 0.3333, 0.5547], ["N", 0.3333, 0.6667, 0.5547], ["N", 0.3333, 0.1667, 0.5547], ["N", 0.5, 0.5, 0.5547], ["N", 0.6667, 0.8333, 0.5547], ["N", 0.5, 0.0, 0.5547], ["N", 0.6667, 0.3333, 0.5547], ["N", 0.8333, 0.6667, 0.5547], ["N", 0.8333, 0.1667, 0.5547], ["Ga", 0.0, 0.5, 0.511], ["Ga", 0.1667, 0.8333, 0.511], ["Ga", 0.0, 0.0, 0.511], ["Ga", 0.1667, 0.3333, 0.511], ["Ga", 0.3333, 0.6667, 0.511], ["Ga", 0.3333, 0.1667, 0.511], ["Ga", 0.5, 0.5, 0.511], ["Ga", 0.6667, 0.8333, 0.511], ["Ga", 0.5, 0.0, 0.511], ["Ga", 0.6667, 0.3333, 0.511], ["Ga", 0.8333, 0.6667, 0.511], ["Ga", 0.8333, 0.1667, 0.511], ["N", 0.1667, 0.6667, 0.4967], ["N", 0.3333, 1.0, 0.4967], ["N", 0.1667, 0.1667, 0.4967], ["N", 0.3333, 0.5, 0.4967], ["N", 0.5, 0.8333, 0.4967], ["N", 0.5, 0.3333, 0.4967], ["N", 0.6667, 0.6667, 0.4967], ["N", 0.8333, 1.0, 0.4967], ["N", 0.6667, 0.1667, 0.4967], ["N", 0.8333, 0.5, 0.4967], ["N", 0.0, 0.8333, 0.4967], ["N", 1.0, 0.3333, 0.4967], ["Ga", 0.1667, 0.6667, 0.4529], ["Ga", 0.3333, 1.0, 0.4529], ["Ga", 0.1667, 0.1667, 0.4529], ["Ga", 0.3333, 0.5, 0.4529], ["Ga", 0.5, 0.8333, 0.4529], ["Ga", 0.5, 0.3333, 0.4529], ["Ga", 0.6667, 0.6667, 0.4529], ["Ga", 0.8333, 1.0, 0.4529], ["Ga", 0.6667, 0.1667, 0.4529], ["Ga", 0.8333, 0.5, 0.4529], ["Ga", 0.0, 0.8333, 0.4529], ["Ga", 1.0, 0.3333, 0.4529], ["N", 0.0, 0.5, 0.4386], ["N", 0.1667, 0.8333, 0.4386], ["N", 0.0, 0.0, 0.4386], ["N", 0.1667, 0.3333, 0.4386], ["N", 0.3333, 0.6667, 0.4386], ["N", 0.3333, 0.1667, 0.4386], ["N", 0.5, 0.5, 0.4386], ["N", 0.6667, 0.8333, 0.4386], ["N", 0.5, 0.0, 0.4386], ["N", 0.6667, 0.3333, 0.4386], ["N", 0.8333, 0.6667, 0.4386], ["N", 0.8333, 0.1667, 0.4386], ["Ga", 0.0, 0.5, 0.3949], ["Ga", 0.1667, 0.8333, 0.3949], ["Ga", 0.0, 0.0, 0.3949], ["Ga", 0.1667, 0.3333, 0.3949], ["Ga", 0.3333, 0.6667, 0.3949], ["Ga", 0.3333, 0.1667, 0.3949], ["Ga", 0.5, 0.5, 0.3949], ["Ga", 0.6667, 0.8333, 0.3949], ["Ga", 0.5, 0.0, 0.3949], ["Ga", 0.6667, 0.3333, 0.3949], ["Ga", 0.8333, 0.6667, 0.3949], ["Ga", 0.8333, 0.1667, 0.3949], ["N", 0.1667, 0.6667, 0.3806], ["N", 0.3333, 1.0, 0.3806], ["N", 0.1667, 0.1667, 0.3806], ["N", 0.3333, 0.5, 0.3806], ["N", 0.5, 0.8333, 0.3806], ["N", 0.5, 0.3333, 0.3806], ["N", 0.6667, 0.6667, 0.3806], ["N", 0.8333, 1.0, 0.3806], ["N", 0.6667, 0.1667, 0.3806], ["N", 0.8333, 0.5, 0.3806], ["N", 0.0, 0.8333, 0.3806], ["N", 1.0, 0.3333, 0.3806], ["H", 0.3333, 1.0, 0.3578], ["H", 0.1667, 0.1667, 0.3578], ["H", 0.3333, 0.5, 0.3578], ["H", 0.5, 0.8333, 0.3578], ["H", 0.6667, 0.6667, 0.3578], ["H", 0.6667, 0.1667, 0.3578], ["H", 0.8333, 0.5, 0.3578], ["H", 0.0, 0.8333, 0.3578], ["H", 1.0, 0.3333, 0.3578], ["Ga", 0.0009, 0.5021, 0.0008], ["Ga", 0.1729, 0.8367, 1.0], ["Ga", 0.0053, 0.0034, 0.9985], ["Ga", 0.1686, 0.335, 0.9984], ["Ga", 0.3343, 0.6668, 0.0002], ["Ga", 0.338, 0.1667, 0.002], ["Ga", 0.5029, 0.5012, 0.9993], ["Ga", 0.6683, 0.8349, 0.9998], ["Ga", 0.502, 0.0026, 0.9989], ["Ga", 0.6682, 0.3352, 0.0029], ["Ga", 0.8377, 0.6706, 0.0031], ["Ga", 0.8345, 0.1678, 0.0004], ["N", 0.1695, 0.6676, 0.0145], ["N", 0.3374, 0.0013, 0.0155], ["N", 0.1685, 0.1695, 0.0139], ["N", 0.3353, 0.4994, 0.0135], ["N", 0.5018, 0.8339, 0.0135], ["N", 0.5021, 0.3374, 0.0151], ["N", 0.6678, 0.6691, 0.0142], ["N", 0.8356, 0.9999, 0.0135], ["N", 0.6692, 0.1679, 0.015], ["N", 0.8363, 0.5027, 0.0155], ["N", 0.0046, 0.8382, 0.0147], ["N", 0.0024, 0.3337, 0.0137], ["Ga", 0.1673, 0.6672, 0.058], ["Ga", 0.334, 0.9999, 0.0584], ["Ga", 0.1665, 0.1671, 0.0577], ["Ga", 0.3334, 0.4995, 0.0576], ["Ga", 0.5002, 0.8337, 0.0576], ["Ga", 0.5, 0.3341, 0.0585], ["Ga", 0.6662, 0.667, 0.0582], ["Ga", 0.834, 0.9998, 0.0576], ["Ga", 0.6667, 0.166, 0.0583], ["Ga", 0.8342, 0.5003, 0.0589], ["Ga", 0.0016, 0.835, 0.0581], ["Ga", 0.0007, 0.3332, 0.0577], ["N", 0.0, 0.5, 0.0724], ["N", 0.1667, 0.8333, 0.0724], ["N", 0.0, 0.0, 0.0724], ["N", 0.1667, 0.3333, 0.0724], ["N", 0.3333, 0.6667, 0.0724], ["N", 0.3333, 0.1667, 0.0724], ["N", 0.5, 0.5, 0.0724], ["N", 0.6667, 0.8333, 0.0724], ["N", 0.5, 0.0, 0.0724], ["N", 0.6667, 0.3333, 0.0724], ["N", 0.8333, 0.6667, 0.0724], ["N", 0.8333, 0.1667, 0.0724], ["Ga", 0.0, 0.5, 0.1161], ["Ga", 0.1667, 0.8333, 0.1161], ["Ga", 0.0, 0.0, 0.1161], ["Ga", 0.1667, 0.3333, 0.1161], ["Ga", 0.3333, 0.6667, 0.1161], ["Ga", 0.3333, 0.1667, 0.1161], ["Ga", 0.5, 0.5, 0.1161], ["Ga", 0.6667, 0.8333, 0.1161], ["Ga", 0.5, 0.0, 0.1161], ["Ga", 0.6667, 0.3333, 0.1161], ["Ga", 0.8333, 0.6667, 0.1161], ["Ga", 0.8333, 0.1667, 0.1161], ["N", 0.1667, 0.6667, 0.1304], ["N", 0.3333, 1.0, 0.1304], ["N", 0.1667, 0.1667, 0.1304], ["N", 0.3333, 0.5, 0.1304], ["N", 0.5, 0.8333, 0.1304], ["N", 0.5, 0.3333, 0.1304], ["N", 0.6667, 0.6667, 0.1304], ["N", 0.8333, 1.0, 0.1304], ["N", 0.6667, 0.1667, 0.1304], ["N", 0.8333, 0.5, 0.1304], ["N", 0.0, 0.8333, 0.1304], ["N", 1.0, 0.3333, 0.1304], ["Ga", 0.1667, 0.6667, 0.1741], ["Ga", 0.3333, 1.0, 0.1741], ["Ga", 0.1667, 0.1667, 0.1741], ["Ga", 0.3333, 0.5, 0.1741], ["Ga", 0.5, 0.8333, 0.1741], ["Ga", 0.5, 0.3333, 0.1741], ["Ga", 0.6667, 0.6667, 0.1741], ["Ga", 0.8333, 1.0, 0.1741], ["Ga", 0.6667, 0.1667, 0.1741], ["Ga", 0.8333, 0.5, 0.1741], ["Ga", 0.0, 0.8333, 0.1741], ["Ga", 1.0, 0.3333, 0.1741], ["N", 0.0, 0.5, 0.1884], ["N", 0.1667, 0.8333, 0.1884], ["N", 0.0, 0.0, 0.1884], ["N", 0.1667, 0.3333, 0.1884], ["N", 0.3333, 0.6667, 0.1884], ["N", 0.3333, 0.1667, 0.1884], ["N", 0.5, 0.5, 0.1884], ["N", 0.6667, 0.8333, 0.1884], ["N", 0.5, 0.0, 0.1884], ["N", 0.6667, 0.3333, 0.1884], ["N", 0.8333, 0.6667, 0.1884], ["N", 0.8333, 0.1667, 0.1884], ["Ga", 0.0, 0.5, 0.2322], ["Ga", 0.1667, 0.8333, 0.2322], ["Ga", 0.0, 0.0, 0.2322], ["Ga", 0.1667, 0.3333, 0.2322], ["Ga", 0.3333, 0.6667, 0.2322], ["Ga", 0.3333, 0.1667, 0.2322], ["Ga", 0.5, 0.5, 0.2322], ["Ga", 0.6667, 0.8333, 0.2322], ["Ga", 0.5, 0.0, 0.2322], ["Ga", 0.6667, 0.3333, 0.2322], ["Ga", 0.8333, 0.6667, 0.2322], ["Ga", 0.8333, 0.1667, 0.2322], ["N", 0.1667, 0.6667, 0.2465], ["N", 0.3333, 1.0, 0.2465], ["N", 0.1667, 0.1667, 0.2465], ["N", 0.3333, 0.5, 0.2465], ["N", 0.5, 0.8333, 0.2465], ["N", 0.5, 0.3333, 0.2465], ["N", 0.6667, 0.6667, 0.2465], ["N", 0.8333, 1.0, 0.2465], ["N", 0.6667, 0.1667, 0.2465], ["N", 0.8333, 0.5, 0.2465], ["N", 0.0, 0.8333, 0.2465], ["N", 1.0, 0.3333, 0.2465], ["H", 0.3333, 1.0, 0.2693], ["H", 0.1667, 0.1667, 0.2693], ["H", 0.3333, 0.5, 0.2693], ["H", 0.5, 0.8333, 0.2693], ["H", 0.6667, 0.6667, 0.2693], ["H", 0.6667, 0.1667, 0.2693], ["H", 0.8333, 0.5, 0.2693], ["H", 0.0, 0.8333, 0.2693], ["H", 1.0, 0.3333, 0.2693], ["O", 0.6683, 0.8352, 0.9551], ["O", 0.8969, 0.647, 0.905], ["O", 0.1676, 0.9057, 0.7307], ["O", 0.8424, 0.6723, 0.9611], ["O", 0.0068, 0.4968, 0.9599], ["Zr", 0.5429, 0.2994, 0.7528], ["O", 0.7425, 0.0907, 0.8408], ["O", 0.8252, 0.162, 0.6708], ["N", 0.5403, 0.1589, 0.8409], ["O", 0.2244, 0.0893, 0.8355], ["O", 0.2689, 0.8507, 0.7856], ["O", 0.6685, 0.8335, 0.6669], ["Zr", 0.0815, 0.0028, 0.8726], ["Zr", 0.455, 0.9529, 0.7568], ["N", 0.7607, 0.0907, 0.9003], ["Zr", 0.2094, 0.186, 0.9357], ["Zr", 0.1006, 0.476, 0.8243], ["O", 0.3317, 0.1586, 0.6703], ["N", 0.497, 0.1011, 0.9015], ["N", 0.472, 0.4143, 0.7303], ["Zr", 0.8017, 0.075, 0.7556], ["N", 0.7295, 0.4992, 0.8538], ["O", 0.7858, 0.9271, 0.7864], ["Zr", 0.597, 0.4882, 0.8168], ["N", 0.4251, 0.3819, 0.8446], ["Zr", 0.78, 0.7002, 0.8711], ["Zr", 0.6636, 0.1876, 0.6941], ["N", 0.0098, 0.0111, 0.9549], ["O", 0.3538, 0.8337, 0.7201], ["Zr", 0.7932, 0.7929, 0.6975], ["O", 0.0081, 0.3907, 0.8963], ["O", 0.3297, 0.5435, 0.9027], ["N", 0.5066, 0.0156, 0.9574], ["O", 0.0941, 0.1849, 0.8932], ["O", 0.8577, 0.682, 0.7231], ["Zr", 0.0155, 0.8284, 0.9367], ["O", 0.7308, 0.3537, 0.7283], ["O", 0.0835, 0.0988, 0.7854], ["O", 0.9829, 0.8186, 0.8502], ["N", 0.4994, 0.0035, 0.6711], ["O", 0.9593, 0.9744, 0.6693], ["Zr", 0.2409, 0.2688, 0.8069], ["Zr", 0.9122, 0.8875, 0.8132], ["Zr", 0.0973, 0.7348, 0.7598], ["O", 0.817, 0.6596, 0.6676], ["O", 0.4749, 0.1274, 0.7239], ["Zr", 0.3485, 0.0161, 0.8212], ["O", 0.3382, 0.6446, 0.9582], ["O", 0.1201, 0.3037, 0.8416], ["O", 0.5912, 0.7241, 0.7189], ["N", 0.6965, 0.3521, 0.67], ["O", 0.6728, 0.3478, 0.9617], ["O", 0.9438, 0.2482, 0.7271], ["Zr", 0.5908, 0.8033, 0.8058], ["O", 0.3413, 0.1774, 0.9612], ["Zr", 0.3096, 0.9755, 0.6923], ["Zr", 0.4984, 0.6705, 0.9312], ["Zr", 0.1713, 0.5292, 0.6896], ["N", 0.8881, 0.9763, 0.7266], ["Zr", 0.7156, 0.2262, 0.8118], ["O", 0.2922, 0.557, 0.8443], ["O", 0.6324, 0.0409, 0.7861], ["O", 0.8191, 0.1504, 0.9586], ["O", 0.6294, 0.6227, 0.9048], ["O", 0.9982, 0.5161, 0.6687], ["O", 0.5322, 0.528, 0.9573], ["O", 0.1739, 0.3387, 0.9549], ["N", 0.7106, 0.368, 0.905], ["Zr", 0.9894, 0.1491, 0.6918], ["Zr", 0.9182, 0.1905, 0.8675], ["O", 0.4641, 0.772, 0.7697], ["Zr", 0.0563, 0.4132, 0.7555], ["Zr", 0.5743, 0.008, 0.8708], ["Zr", 0.4545, 0.5794, 0.7471], ["O", 0.4428, 0.1107, 0.7805], ["O", 0.5067, 0.8272, 0.8432], ["Zr", 0.664, 0.1836, 0.9335], ["O", 0.1956, 0.6918, 0.9101], ["N", 0.1764, 0.8424, 0.9584], ["Zr", 0.0663, 0.0048, 0.7457], ["O", 0.4696, 0.8295, 0.9035], ["O", 0.9936, 0.8194, 0.7789], ["O", 0.8903, 0.2607, 0.7824], ["O", 0.1663, 0.1684, 0.7185], ["O", 0.8926, 0.8921, 0.9005], ["N", 0.3406, 0.6723, 0.6689], ["O", 0.3699, 0.2948, 0.902], ["Zr", 0.1411, 0.505, 0.932], ["O", 0.1674, 0.84, 0.6669], ["O", 0.1822, 0.9868, 0.9093], ["Zr", 0.3444, 0.33, 0.6928], ["Zr", 0.3008, 0.7092, 0.871], ["Zr", 0.7008, 0.5136, 0.9353], ["Zr", 0.8448, 0.5215, 0.6965], ["Zr", 0.5322, 0.2864, 0.8773], ["O", 0.1919, 0.4099, 0.7872], ["Zr", 0.8298, 0.9992, 0.9334], ["O", 0.6399, 0.014, 0.7272], ["O", 0.8945, 0.3509, 0.8417], ["O", 0.0577, 0.5574, 0.7859], ["Zr", 0.8928, 0.4909, 0.8781], ["O", 0.0921, 0.6121, 0.8529], ["O", 0.2502, 0.4956, 0.7297], ["Zr", 0.287, 0.3859, 0.8731], ["O", 0.4175, 0.3303, 0.787], ["O", 0.0472, 0.5646, 0.727], ["N", 0.1587, 0.3403, 0.673], ["O", 0.4703, 0.4721, 0.666], ["Zr", 0.5058, 0.8285, 0.6909], ["N", 0.7185, 0.7309, 0.8296], ["O", 0.5433, 0.6052, 0.788], ["Zr", 0.3492, 0.9215, 0.9281], ["O", 0.9464, 0.0349, 0.8454], ["O", 0.677, 0.3795, 0.7919], ["O", 0.3253, 0.8959, 0.8571]]}, "structure_after_r2scan": {"lattice_angstrom": [[9.567, 5.524, 0.0], [-9.567, 5.524, 0.0], [0.0, 0.0, 44.742]], "sites_fractional": [["Ga", 0.9997, 0.5017, 0.6258], ["Ga", 0.1679, 0.832, 0.6261], ["Ga", 0.9986, 0.9958, 0.6279], ["Ga", 0.1698, 0.3365, 0.6291], ["Ga", 0.3378, 0.6678, 0.6262], ["Ga", 0.337, 0.1664, 0.6273], ["Ga", 0.5008, 0.5, 0.6265], ["Ga", 0.6712, 0.8347, 0.6258], ["Ga", 0.504, 0.0024, 0.6281], ["Ga", 0.6717, 0.3374, 0.6292], ["Ga", 0.8332, 0.6664, 0.6266], ["Ga", 0.8342, 0.1673, 0.6279], ["N", 0.1689, 0.6663, 0.6123], ["N", 0.3365, 0.0009, 0.6128], ["N", 0.1675, 0.1663, 0.6146], ["N", 0.3335, 0.4991, 0.6122], ["N", 0.5041, 0.8362, 0.6126], ["N", 0.5031, 0.3326, 0.6131], ["N", 0.6675, 0.6666, 0.6124], ["N", 0.8366, 0.0028, 0.6127], ["N", 0.6698, 0.1689, 0.6133], ["N", 0.8352, 0.5024, 0.6122], ["N", 0.0007, 0.833, 0.6128], ["N", 0.0014, 0.3339, 0.6137], ["Ga", 0.167, 0.6666, 0.5689], ["Ga", 0.3344, 0.0006, 0.5693], ["Ga", 0.1668, 0.1669, 0.57], ["Ga", 0.3329, 0.4995, 0.5691], ["Ga", 0.5004, 0.8342, 0.5691], ["Ga", 0.5009, 0.333, 0.5695], ["Ga", 0.6666, 0.6664, 0.5689], ["Ga", 0.8339, 0.001, 0.5692], ["Ga", 0.6671, 0.1671, 0.5697], ["Ga", 0.833, 0.4999, 0.569], ["Ga", 0.9999, 0.8334, 0.5692], ["Ga", 0.0003, 0.3331, 0.5696], ["N", 0.0, 0.5, 0.5547], ["N", 0.1667, 0.8333, 0.5547], ["N", 0.0, 0.0, 0.5547], ["N", 0.1667, 0.3333, 0.5547], ["N", 0.3333, 0.6667, 0.5547], ["N", 0.3333, 0.1667, 0.5547], ["N", 0.5, 0.5, 0.5547], ["N", 0.6667, 0.8333, 0.5547], ["N", 0.5, 0.0, 0.5547], ["N", 0.6667, 0.3333, 0.5547], ["N", 0.8333, 0.6667, 0.5547], ["N", 0.8333, 0.1667, 0.5547], ["Ga", 0.0, 0.5, 0.511], ["Ga", 0.1667, 0.8333, 0.511], ["Ga", 0.0, 0.0, 0.511], ["Ga", 0.1667, 0.3333, 0.511], ["Ga", 0.3333, 0.6667, 0.511], ["Ga", 0.3333, 0.1667, 0.511], ["Ga", 0.5, 0.5, 0.511], ["Ga", 0.6667, 0.8333, 0.511], ["Ga", 0.5, 0.0, 0.511], ["Ga", 0.6667, 0.3333, 0.511], ["Ga", 0.8333, 0.6667, 0.511], ["Ga", 0.8333, 0.1667, 0.511], ["N", 0.1667, 0.6667, 0.4967], ["N", 0.3333, 1.0, 0.4967], ["N", 0.1667, 0.1667, 0.4967], ["N", 0.3333, 0.5, 0.4967], ["N", 0.5, 0.8333, 0.4967], ["N", 0.5, 0.3333, 0.4967], ["N", 0.6667, 0.6667, 0.4967], ["N", 0.8333, 1.0, 0.4967], ["N", 0.6667, 0.1667, 0.4967], ["N", 0.8333, 0.5, 0.4967], ["N", 0.0, 0.8333, 0.4967], ["N", 1.0, 0.3333, 0.4967], ["Ga", 0.1667, 0.6667, 0.4529], ["Ga", 0.3333, 1.0, 0.4529], ["Ga", 0.1667, 0.1667, 0.4529], ["Ga", 0.3333, 0.5, 0.4529], ["Ga", 0.5, 0.8333, 0.4529], ["Ga", 0.5, 0.3333, 0.4529], ["Ga", 0.6667, 0.6667, 0.4529], ["Ga", 0.8333, 1.0, 0.4529], ["Ga", 0.6667, 0.1667, 0.4529], ["Ga", 0.8333, 0.5, 0.4529], ["Ga", 0.0, 0.8333, 0.4529], ["Ga", 1.0, 0.3333, 0.4529], ["N", 0.0, 0.5, 0.4386], ["N", 0.1667, 0.8333, 0.4386], ["N", 0.0, 0.0, 0.4386], ["N", 0.1667, 0.3333, 0.4386], ["N", 0.3333, 0.6667, 0.4386], ["N", 0.3333, 0.1667, 0.4386], ["N", 0.5, 0.5, 0.4386], ["N", 0.6667, 0.8333, 0.4386], ["N", 0.5, 0.0, 0.4386], ["N", 0.6667, 0.3333, 0.4386], ["N", 0.8333, 0.6667, 0.4386], ["N", 0.8333, 0.1667, 0.4386], ["Ga", 0.0, 0.5, 0.3949], ["Ga", 0.1667, 0.8333, 0.3949], ["Ga", 0.0, 0.0, 0.3949], ["Ga", 0.1667, 0.3333, 0.3949], ["Ga", 0.3333, 0.6667, 0.3949], ["Ga", 0.3333, 0.1667, 0.3949], ["Ga", 0.5, 0.5, 0.3949], ["Ga", 0.6667, 0.8333, 0.3949], ["Ga", 0.5, 0.0, 0.3949], ["Ga", 0.6667, 0.3333, 0.3949], ["Ga", 0.8333, 0.6667, 0.3949], ["Ga", 0.8333, 0.1667, 0.3949], ["N", 0.1667, 0.6667, 0.3806], ["N", 0.3333, 1.0, 0.3806], ["N", 0.1667, 0.1667, 0.3806], ["N", 0.3333, 0.5, 0.3806], ["N", 0.5, 0.8333, 0.3806], ["N", 0.5, 0.3333, 0.3806], ["N", 0.6667, 0.6667, 0.3806], ["N", 0.8333, 1.0, 0.3806], ["N", 0.6667, 0.1667, 0.3806], ["N", 0.8333, 0.5, 0.3806], ["N", 0.0, 0.8333, 0.3806], ["N", 1.0, 0.3333, 0.3806], ["H", 0.3333, 1.0, 0.3578], ["H", 0.1667, 0.1667, 0.3578], ["H", 0.3333, 0.5, 0.3578], ["H", 0.5, 0.8333, 0.3578], ["H", 0.6667, 0.6667, 0.3578], ["H", 0.6667, 0.1667, 0.3578], ["H", 0.8333, 0.5, 0.3578], ["H", 0.0, 0.8333, 0.3578], ["H", 1.0, 0.3333, 0.3578], ["Ga", 0.9995, 0.5015, 0.0006], ["Ga", 0.1704, 0.836, 0.9995], ["Ga", 0.0029, 0.0034, 0.9981], ["Ga", 0.1663, 0.3343, 0.998], ["Ga", 0.3313, 0.6656, 0.9998], ["Ga", 0.3356, 0.1668, 0.0012], ["Ga", 0.5005, 0.5007, 0.9994], ["Ga", 0.6649, 0.8333, 0.9994], ["Ga", 0.4998, 0.0021, 0.9989], ["Ga", 0.6669, 0.3351, 0.0027], ["Ga", 0.8354, 0.6698, 0.003], ["Ga", 0.8323, 0.1676, 0.0002], ["N", 0.1676, 0.6672, 0.0145], ["N", 0.3354, 0.0016, 0.0152], ["N", 0.167, 0.1695, 0.0138], ["N", 0.3331, 0.4989, 0.0134], ["N", 0.4992, 0.8329, 0.0134], ["N", 0.5002, 0.3367, 0.0149], ["N", 0.6658, 0.6686, 0.0143], ["N", 0.8327, 0.9991, 0.0133], ["N", 0.6675, 0.1679, 0.0149], ["N", 0.8351, 0.5026, 0.0154], ["N", 0.0025, 0.8378, 0.0145], ["N", 0.0007, 0.333, 0.0137], ["Ga", 0.1671, 0.6672, 0.0579], ["Ga", 0.3338, 0.0001, 0.0581], ["Ga", 0.1663, 0.1671, 0.0575], ["Ga", 0.333, 0.4994, 0.0574], ["Ga", 0.4999, 0.8335, 0.0575], ["Ga", 0.4996, 0.3339, 0.0583], ["Ga", 0.666, 0.667, 0.0581], ["Ga", 0.8336, 0.9996, 0.0574], ["Ga", 0.6665, 0.1661, 0.0582], ["Ga", 0.8341, 0.5003, 0.0587], ["Ga", 0.0014, 0.8351, 0.0579], ["Ga", 0.0005, 0.3332, 0.0576], ["N", 0.0, 0.5, 0.0724], ["N", 0.1667, 0.8333, 0.0724], ["N", 0.0, 0.0, 0.0724], ["N", 0.1667, 0.3333, 0.0724], ["N", 0.3333, 0.6667, 0.0724], ["N", 0.3333, 0.1667, 0.0724], ["N", 0.5, 0.5, 0.0724], ["N", 0.6667, 0.8333, 0.0724], ["N", 0.5, 0.0, 0.0724], ["N", 0.6667, 0.3333, 0.0724], ["N", 0.8333, 0.6667, 0.0724], ["N", 0.8333, 0.1667, 0.0724], ["Ga", 0.0, 0.5, 0.1161], ["Ga", 0.1667, 0.8333, 0.1161], ["Ga", 0.0, 0.0, 0.1161], ["Ga", 0.1667, 0.3333, 0.1161], ["Ga", 0.3333, 0.6667, 0.1161], ["Ga", 0.3333, 0.1667, 0.1161], ["Ga", 0.5, 0.5, 0.1161], ["Ga", 0.6667, 0.8333, 0.1161], ["Ga", 0.5, 0.0, 0.1161], ["Ga", 0.6667, 0.3333, 0.1161], ["Ga", 0.8333, 0.6667, 0.1161], ["Ga", 0.8333, 0.1667, 0.1161], ["N", 0.1667, 0.6667, 0.1304], ["N", 0.3333, 1.0, 0.1304], ["N", 0.1667, 0.1667, 0.1304], ["N", 0.3333, 0.5, 0.1304], ["N", 0.5, 0.8333, 0.1304], ["N", 0.5, 0.3333, 0.1304], ["N", 0.6667, 0.6667, 0.1304], ["N", 0.8333, 1.0, 0.1304], ["N", 0.6667, 0.1667, 0.1304], ["N", 0.8333, 0.5, 0.1304], ["N", 0.0, 0.8333, 0.1304], ["N", 1.0, 0.3333, 0.1304], ["Ga", 0.1667, 0.6667, 0.1741], ["Ga", 0.3333, 1.0, 0.1741], ["Ga", 0.1667, 0.1667, 0.1741], ["Ga", 0.3333, 0.5, 0.1741], ["Ga", 0.5, 0.8333, 0.1741], ["Ga", 0.5, 0.3333, 0.1741], ["Ga", 0.6667, 0.6667, 0.1741], ["Ga", 0.8333, 1.0, 0.1741], ["Ga", 0.6667, 0.1667, 0.1741], ["Ga", 0.8333, 0.5, 0.1741], ["Ga", 0.0, 0.8333, 0.1741], ["Ga", 1.0, 0.3333, 0.1741], ["N", 0.0, 0.5, 0.1884], ["N", 0.1667, 0.8333, 0.1884], ["N", 0.0, 0.0, 0.1884], ["N", 0.1667, 0.3333, 0.1884], ["N", 0.3333, 0.6667, 0.1884], ["N", 0.3333, 0.1667, 0.1884], ["N", 0.5, 0.5, 0.1884], ["N", 0.6667, 0.8333, 0.1884], ["N", 0.5, 0.0, 0.1884], ["N", 0.6667, 0.3333, 0.1884], ["N", 0.8333, 0.6667, 0.1884], ["N", 0.8333, 0.1667, 0.1884], ["Ga", 0.0, 0.5, 0.2322], ["Ga", 0.1667, 0.8333, 0.2322], ["Ga", 0.0, 0.0, 0.2322], ["Ga", 0.1667, 0.3333, 0.2322], ["Ga", 0.3333, 0.6667, 0.2322], ["Ga", 0.3333, 0.1667, 0.2322], ["Ga", 0.5, 0.5, 0.2322], ["Ga", 0.6667, 0.8333, 0.2322], ["Ga", 0.5, 0.0, 0.2322], ["Ga", 0.6667, 0.3333, 0.2322], ["Ga", 0.8333, 0.6667, 0.2322], ["Ga", 0.8333, 0.1667, 0.2322], ["N", 0.1667, 0.6667, 0.2465], ["N", 0.3333, 1.0, 0.2465], ["N", 0.1667, 0.1667, 0.2465], ["N", 0.3333, 0.5, 0.2465], ["N", 0.5, 0.8333, 0.2465], ["N", 0.5, 0.3333, 0.2465], ["N", 0.6667, 0.6667, 0.2465], ["N", 0.8333, 1.0, 0.2465], ["N", 0.6667, 0.1667, 0.2465], ["N", 0.8333, 0.5, 0.2465], ["N", 0.0, 0.8333, 0.2465], ["N", 1.0, 0.3333, 0.2465], ["H", 0.3333, 1.0, 0.2693], ["H", 0.1667, 0.1667, 0.2693], ["H", 0.3333, 0.5, 0.2693], ["H", 0.5, 0.8333, 0.2693], ["H", 0.6667, 0.6667, 0.2693], ["H", 0.6667, 0.1667, 0.2693], ["H", 0.8333, 0.5, 0.2693], ["H", 0.0, 0.8333, 0.2693], ["H", 1.0, 0.3333, 0.2693], ["O", 0.6595, 0.8315, 0.9552], ["O", 0.8861, 0.6419, 0.9055], ["O", 0.1723, 0.9131, 0.7293], ["O", 0.8371, 0.6715, 0.9611], ["O", 0.0055, 0.4951, 0.9599], ["Zr", 0.5615, 0.304, 0.7506], ["O", 0.7315, 0.0902, 0.841], ["O", 0.8363, 0.164, 0.6707], ["N", 0.529, 0.1576, 0.8408], ["O", 0.1932, 0.0756, 0.8335], ["O", 0.2865, 0.8766, 0.7821], ["O", 0.6785, 0.8349, 0.6674], ["Zr", 0.0721, 0.9991, 0.8721], ["Zr", 0.4792, 0.9548, 0.7564], ["N", 0.7485, 0.0821, 0.9004], ["Zr", 0.2023, 0.1852, 0.9346], ["Zr", 0.0814, 0.4688, 0.8232], ["O", 0.3397, 0.1602, 0.6702], ["N", 0.4868, 0.0955, 0.9014], ["N", 0.4706, 0.4094, 0.7329], ["Zr", 0.8243, 0.069, 0.7595], ["N", 0.7161, 0.4986, 0.8555], ["O", 0.7688, 0.8819, 0.7828], ["Zr", 0.5993, 0.4959, 0.8187], ["N", 0.3978, 0.3677, 0.8378], ["Zr", 0.7728, 0.7034, 0.8718], ["Zr", 0.6767, 0.185, 0.6943], ["N", 0.0048, 0.0096, 0.9547], ["O", 0.367, 0.8389, 0.7196], ["Zr", 0.8065, 0.7975, 0.6997], ["O", 0.9953, 0.3849, 0.8962], ["O", 0.3199, 0.5297, 0.9037], ["N", 0.502, 0.0134, 0.9574], ["O", 0.0899, 0.1849, 0.8922], ["O", 0.8619, 0.6777, 0.7242], ["Zr", 0.0095, 0.8253, 0.9363], ["O", 0.7427, 0.357, 0.7282], ["O", 0.0229, 0.0962, 0.7856], ["O", 0.9691, 0.8132, 0.8505], ["N", 0.5123, 0.005, 0.6713], ["O", 0.9679, 0.9787, 0.6695], ["Zr", 0.2185, 0.2561, 0.8056], ["Zr", 0.9102, 0.8904, 0.8124], ["Zr", 0.1057, 0.7468, 0.7586], ["O", 0.8291, 0.6647, 0.6682], ["O", 0.485, 0.1265, 0.724], ["Zr", 0.3427, 0.0333, 0.8158], ["O", 0.3309, 0.6444, 0.9579], ["O", 0.1011, 0.297, 0.8407], ["O", 0.6001, 0.7253, 0.7193], ["N", 0.7034, 0.3501, 0.6707], ["O", 0.6708, 0.3478, 0.9617], ["O", 0.951, 0.246, 0.7282], ["Zr", 0.5802, 0.7915, 0.806], ["O", 0.3347, 0.178, 0.9604], ["Zr", 0.319, 0.9771, 0.6928], ["Zr", 0.4872, 0.6635, 0.9306], ["Zr", 0.1782, 0.5302, 0.6892], ["N", 0.9134, 0.9816, 0.7279], ["Zr", 0.6961, 0.2086, 0.8097], ["O", 0.2728, 0.5529, 0.8445], ["O", 0.6457, 0.0132, 0.7884], ["O", 0.8132, 0.1488, 0.9587], ["O", 0.6217, 0.6214, 0.9054], ["O", 0.0066, 0.517, 0.668], ["O", 0.5259, 0.5258, 0.9575], ["O", 0.1674, 0.3346, 0.955], ["N", 0.7006, 0.3615, 0.9049], ["Zr", 0.9988, 0.1491, 0.6931], ["Zr", 0.9063, 0.1879, 0.8673], ["O", 0.4576, 0.763, 0.769], ["Zr", 0.051, 0.4172, 0.7546], ["Zr", 0.5631, 0.0025, 0.8699], ["Zr", 0.4537, 0.5805, 0.7468], ["O", 0.5117, 0.1304, 0.7819], ["O", 0.4944, 0.8222, 0.8432], ["Zr", 0.6595, 0.1812, 0.933], ["O", 0.1828, 0.6855, 0.9084], ["N", 0.1709, 0.8403, 0.9581], ["Zr", 0.1027, 0.0345, 0.7491], ["O", 0.4526, 0.825, 0.9022], ["O", 0.0193, 0.8416, 0.7806], ["O", 0.8812, 0.2679, 0.7826], ["O", 0.1803, 0.1829, 0.7184], ["O", 0.885, 0.8889, 0.9015], ["N", 0.348, 0.6724, 0.6687], ["O", 0.3618, 0.292, 0.8994], ["Zr", 0.1339, 0.5022, 0.9304], ["O", 0.1799, 0.8429, 0.6667], ["O", 0.1729, 0.9834, 0.9089], ["Zr", 0.3542, 0.3321, 0.6926], ["Zr", 0.2834, 0.7162, 0.8676], ["Zr", 0.6953, 0.5122, 0.9351], ["Zr", 0.8549, 0.5256, 0.6961], ["Zr", 0.5217, 0.2768, 0.8776], ["O", 0.1792, 0.4023, 0.7864], ["Zr", 0.8206, 0.9948, 0.9339], ["O", 0.6622, 0.0207, 0.729], ["O", 0.8788, 0.3482, 0.8418], ["O", 0.0659, 0.5702, 0.7851], ["Zr", 0.8814, 0.4877, 0.8773], ["O", 0.0736, 0.6079, 0.8517], ["O", 0.2521, 0.5016, 0.7299], ["Zr", 0.2746, 0.3824, 0.8706], ["O", 0.3022, 0.1738, 0.779], ["O", 0.051, 0.5697, 0.7258], ["N", 0.1685, 0.3421, 0.6728], ["O", 0.4832, 0.4789, 0.6667], ["Zr", 0.5142, 0.8261, 0.6903], ["N", 0.7061, 0.7234, 0.8302], ["O", 0.5155, 0.5827, 0.7892], ["Zr", 0.345, 0.9184, 0.9285], ["O", 0.9272, 0.0256, 0.8464], ["O", 0.6631, 0.3907, 0.7915], ["O", 0.3078, 0.8963, 0.8507]]}, "definitions": "The barrier for holes is the channel's valence edge less the insulator's, and that for electrons is the insulator's conduction edge less the channel's. By our own rule, the glass's valence edge passes over one filled level for every 20 anions, which in oxides usually puts it 0.2 to 0.7 eV under the highest, and with nitrogen can put it further. Its conduction edge passes over up to as many empty levels that are spread over fewer than ten atoms.", "run_times": ["r²SCAN and HSE06 on the channel's crystal (4 atoms): 11 s on 16 vCPUs (Intel Xeon).", "melt, quench and vibrations of the glass with PET-MAD, 6 runs (101 atoms): 2,112 to 2,162 s each on 4 vCPUs (AMD EPYC).", "r²SCAN relaxation of the glass in the DFT code, 6 runs (101 atoms): 88 to 740 s each on 16 vCPUs (AMD EPYC).", "levels of the glass in the DFT code, once with HSE06 and twice with dielectric-dependent PBE0, 6 runs (101 atoms): 194 to 850 s each on 16 vCPUs (AMD EPYC, Intel Xeon).", "melt and quench of the insulator on the channel with PET-MAD, 10 runs (283 atoms): 1,457 to 4,417 s each on 16 vCPUs (AMD EPYC).", "r²SCAN relaxation of the stack in the DFT code, 10 runs (373 atoms): 389 to 956 s each on 16 vCPUs (AMD EPYC, Intel Xeon)."]}